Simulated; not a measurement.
{"formula": "CeRhIn5", "space_group": "P4/mmm", "property": "relaxed structure and ground state", "method": {"name": "r²SCAN+D3", "program": "dft", "in_general": "The crystal is relaxed with density functional theory in a plane-wave PAW code, using r²SCAN+D3, with spin. That is r²SCAN, a meta-GGA functional, with the D3(BJ) correction for dispersion forces. DFT starts from a learned potential's guess (PET-MAD or PET-OMat) where that lies near the starting structure, and from the starting structure too where the guess goes far. A few collinear magnetic orders are tried wherever a moment survives, and the relaxation keeps the starting symmetry unless such an order lowers it. All this is at 0 K, for perfectly ordered crystals, without zero-point energy, spin–orbit coupling or a Hubbard U. D3 adds an attraction between pairs of atoms, whose strength goes by their elements and their numbers of neighbours. It is used with Becke–Johnson damping and without its three-body term. D4 has one, but its pair terms differ too, since they depend on charges and have other fitted numbers. In the binding between layers, chains or molecules, that difference outweighed the triples in about half of 38 crystals that we compared. For some elements the pairs' strength can change abruptly with the number of neighbours, which put steps of up to 75 meV per atom in the energies of their measured crystals as we scaled the cells. Such steps turned up with Cr, Mn, Fe, Co, Ni, Ge, Mo, Tc, Ru, Pd, In, Sn, W, Re, Tl and Pb, though seldom with some of them."}, "notes": ["r²SCAN leaves the 4f electron of trivalent Ce at the Fermi level, which can make an insulator a metal. A partly filled 4f shell has several states in r²SCAN, and a calculation can end in one that is up to 0.1 eV per atom above the lowest.", "The dispersion term of r²SCAN+D3 can change abruptly with an atom's number of neighbours. As we scaled measured crystals' cells, this put steps of up to 5 meV per atom in the energies of some with In. We didn't check this crystal or its elements' references for such a step. One could make its cell and energy wrong."], "structure": {"cell": {"a": 4.658, "c": 7.487}, "sites": [["Ce", "1a", 0, 0, 0], ["Rh", "1b", 0, 0, 0.5], ["In", "1c", 0.5, 0.5, 0], ["In", "4i", 0, 0.5, 0.3045]], "relaxed_in": "r²SCAN+D3", "starting_structure": "a calculated one from the Materials Project", "before_relaxation": {"space_group": "P4/mmm", "cell": {"a": 4.696, "c": 7.536}, "sites": [["Ce", "1a", 0, 0, 0], ["Rh", "1b", 0, 0, 0.5], ["In", "1c", 0.5, 0.5, 0], ["In", "4i", 0, 0.5, 0.3048]]}}, "values": {"volume_Å3_per_atom": 23.2, "density_g_per_cm3": 8.35, "formation_energy_eV_per_atom": -0.566, "band_gap_eV": 0.0, "magnetic_order": "antiferromagnetic", "net_spin_moment_μB_per_formula_unit": 0.0, "largest_atomic_spin_moment_μB": 0.95}, "notes_on_the_results": {"notes": ["Relaxed CeRhIn₅: space group P4/mmm, 7 atoms in the primitive cell, 23.20 Å³ per atom, 8.35 g/cm³", "Neighbours: Ce has 12 In (8 at 3.26 and 4 at 3.29 Å). Rh has 8 In at 2.75 Å [cube]. In1 has 8 In at 3.26 Å and 4 Ce at 3.29 Å [cuboctahedron]. In2 has 2 Rh at 2.75 Å, 7 In (1 at 2.93, 2 at 3.26 and 4 at 3.29 Å) and 2 Ce at 3.26 Å. The shortest Ce–Rh distance is 3.74 Å.", "Formation energy: −0.566 eV per atom, from fcc Ce (space group Fm-3m), fcc Rh (space group Fm-3m) and fcc In (space group Fm-3m, not its usual form).", "Magnetism: antiferromagnetic, with no net moment. Spins are opposed in all of the Ce–Ce pairs at 4.66 Å and in none at 6.59 Å. The spins form alternating (111) layers, 3.0 Å apart. The moments within atomic spheres, whose radii are about 0.4 of each atom's shortest bond and so grow with it, are Ce ±0.95 μB.", "This is the lowest state found from seven collinear starts. On the structure relaxed from parallel spins, rougher runs with fewer k-points give the states these energies in meV per Ce, by the share of Ce–Ce pairs that are opposed: this order (all at 4.66 Å and all at 7.49 Å), −15.2; half at 4.66 Å and all at 7.49 Å, −9.6; none at 4.66 Å and all at 7.49 Å, −5.8; all at 4.66 Å and none at 7.49 Å, −5.5; parallel, 0. With the full k-points, and relaxed only where that promised a gain, this state lies 11.8 meV per Ce below parallel spins. Relaxing this order promised next to no gain, so its structure is the one to which the parallel start relaxed. The list leaves out further states, from −2.8 up.", "Band gap (r²SCAN+D3): none, so it is a metal. The density of states at the Fermi level, averaged over about 0.1 eV, is 0.46 per eV per atom."]}, "run_times": {"this_calculation": ["r²SCAN+D3 single point, 9 runs: from 28 s (7 atoms, 75 k-points, spin-polarised) to 7.8 min (7 atoms, 256 k-points, spin-polarised, light settings) on 4 vCPUs (Intel Xeon), summing to 29 min.", "r²SCAN+D3 single point, 2 runs (14 atoms, spin-polarised): 41 s (288 k-points) and 67 s (128 k-points, light settings) on 16 vCPUs (AMD EPYC).", "r²SCAN+D3 relaxation (7 atoms, 256 k-points, spin-polarised, 5 steps): 3.1 min on 16 vCPUs (AMD EPYC).", "r²SCAN+D3 single point with band energies (14 atoms, 288 k-points, bands at 70 k-points, spin-polarised): 3.2 min on 16 vCPUs (Intel Xeon).", "s-dftd3, D3 dispersion energies at several volumes (7 atoms): 1 s on 4 vCPUs (AMD EPYC).", "Together these used 4.1 vCPU-hours."]}}